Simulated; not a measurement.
{"material": "amorphous As₂₈In₁₉Te₅₃", "family": "selector and phase-change alloys", "design": {"base": "Te", "second": "In", "second_percent": 19, "third": "As", "third_percent": 28, "fourth": null, "fourth_percent": 0}, "nominal_atomic_percent": {"As": 28.0, "In": 19.0, "Te": 53.0}, "method": "One cell of this glass, which learned potentials quenched from the melt and DFT then relaxed. One cell's values scatter about the glass's. The melts were cooled under a load, which was chosen to bring six trial glasses near their measured densities. So fast a quench leaves more disorder than a real glass has, and the composition may really crystallise or unmix. VASP then calculated the cells in r²SCAN+rVV10 at one k-point, without spin. A cell counts as relaxed if no force is over 0.15 eV/Å. A learned potential proposes how the ions follow a strain or a field, and directions in which it slides are pinned. That can leave one cell's modulus a fifth too high. The moduli are Voigt's averages, an upper bound. Neighbours are counted within 0.4 Å of the sum of their covalent radii but not across four-membered rings, and their means are over the atoms. The mean bond length averages each kind of bond's median. The formation energy is from the elements' crystals and molecules, whose runs had their own cutoff and k-meshes, with no correction. The electrons' responses are plain r²SCAN's. The spectrum is of independent electrons on a finer mesh, with the empty bands raised by HSE06's shift. Tauc's line is fitted where α is 100,000 to 400,000 per cm. The index is at 1550 nm, from that spectrum alone. The index leaves out the defects' absorption, below the Tauc gap or under 0.25 eV in r²SCAN. A nearly gapless cell's index can be a fifth from the others'.", "check_against_measurements": {"summary": "Against measurements on chalcogenide films and glasses, this method's mean error, and its root-mean-square error in a change, were: density 3% low and 4% (32 cases, and 1 with no value); Young's modulus 14% low and 20% (32 cases); index 7% high and 11% (18 cases); dielectric constant κ 4% high and 24% (8 cases, and 2 with no value); Tauc gap 22% low and 29% (27 cases). Over amorphous materials of all sorts, they were 1% high and 2% for 50 bond lengths, and 1% high and 13% for 53 coordination numbers. Between like materials the Tauc gap did no better than predicting no change. There were too few cases to judge dielectric constant κ. No formation energy or thermal conductivity was compared.", "properties": {"density": {"bar": "met", "least_change_taken_as_resolved": "10%"}, "Young's modulus": {"bar": "missed, with an error in a change of 20%, against a bar of 13% and 44% for predicting no change", "least_change_taken_as_resolved": "22%"}, "refractive index": {"bar": "missed, with an error in a change of 11%, against a bar of 3.5% and 22% for predicting no change", "least_change_taken_as_resolved": "13%"}, "mean bond length": {"bar": "missed, with an error in a change of 2.7% among films, against a bar of 2% and 22% for predicting no change", "least_change_taken_as_resolved": "4%"}, "mean coordination number": {"bar": "missed, with an error in a change of 13% (15% among films), against a bar of 10% and 69% for predicting no change", "least_change_taken_as_resolved": "17%"}}, "failed": {"Tauc gap, between like materials": "an error in a change of 29%, against a bar of 9% and 24% for predicting no change"}}, "atoms_in_the_cell": {"As": 29, "In": 19, "Te": 54}, "density_g_per_cm3": 5.493, "youngs_modulus_gpa": 20.597, "mean_coordination": 2.902, "mean_bond_length_angstrom": 2.753, "formation_energy_ev_per_atom": -0.075, "static_dielectric_constant": 24.362, "refractive_index": 4.002, "tauc_gap_ev": 0.725, "bulk_modulus_gpa": 17.956, "shear_modulus_gpa": 7.869, "electronic_dielectric_constant": 13.55, "hse06_gap_between_levels_at_gamma_ev": 0.866, "failures": [], "structure_from_the_learned_potential": {"cubic_cell_side_angstrom": 14.91, "positions_angstrom": {"As": [[10.832, 3.951, 11.423], [3.726, 3.542, 5.879], [6.978, 10.335, 12.338], [11.4, 2.118, 3.988], [6.932, 7.509, 14.276], [1.89, 12.485, 12.939], [11.307, 14.54, 6.354], [6.44, 7.168, 10.926], [3.79, 3.383, 12.427], [13.729, 14.228, 8.399], [8.404, 7.452, 7.938], [1.69, 11.73, 8.85], [4.451, 0.938, 14.845], [3.812, 8.741, 13.496], [5.056, 6.633, 12.953], [8.386, 4.443, 9.161], [5.599, 2.991, 14.083], [5.885, 9.747, 14.484], [7.995, 0.993, 13.701], [9.314, 8.226, 5.749], [9.766, 0.3, 4.537], [6.974, 4.768, 11.129], [4.163, 9.514, 11.202], [6.107, 8.068, 7.195], [6.061, 14.275, 13.766], [7.005, 8.865, 5.013], [2.595, 1.377, 13.185], [8.308, 8.21, 12.199], [13.051, 1.286, 5.632]], "In": [[3.176, 7.1, 3.655], [5.985, 12.168, 6.035], [11.672, 4.678, 0.757], [3.1, 2.418, 2.329], [7.805, 6.436, 1.659], [14.173, 7.379, 2.49], [1.147, 13.53, 1.408], [9.038, 11.456, 13.548], [10.624, 14.346, 1.359], [10.54, 1.55, 8.09], [2.003, 11.003, 4.577], [0.087, 8.241, 6.998], [6.651, 1.557, 7.612], [3.306, 14.685, 5.35], [2.571, 2.883, 9.389], [12.071, 5.306, 5.182], [8.096, 11.279, 8.55], [10.959, 12.728, 10.421], [14.286, 5.258, 10.989]], "Te": [[12.603, 1.302, 1.803], [2.708, 8.702, 6.023], [3.271, 5.52, 8.536], [4.363, 12.302, 3.769], [0.332, 10.327, 12.834], [10.933, 12.061, 2.894], [8.573, 10.722, 1.387], [1.126, 12.872, 6.529], [9.938, 8.31, 2.168], [4.778, 4.505, 1.136], [6.177, 4.394, 7.689], [0.683, 13.736, 10.153], [11.743, 6.176, 10.332], [8.715, 11.816, 5.882], [1.744, 8.479, 1.693], [13.654, 4.577, 2.867], [0.346, 2.67, 11.045], [11.372, 10.53, 12.173], [0.441, 5.77, 8.289], [9.576, 9.161, 9.577], [4.621, 1.49, 10.768], [8.848, 4.675, 12.967], [6.778, 13.343, 1.226], [12.245, 7.522, 0.257], [8.084, 1.057, 1.478], [14.767, 11.307, 2.76], [3.928, 12.111, 11.317], [13.157, 12.993, 4.388], [13.162, 12.134, 14.155], [10.026, 14.147, 13.511], [3.318, 12.242, 0.242], [12.289, 3.113, 13.445], [1.822, 1.983, 6.832], [8.627, 2.33, 5.739], [14.661, 6.695, 13.424], [12.658, 3.39, 7.333], [14.368, 10.099, 9.122], [12.369, 11.871, 7.994], [5.133, 1.763, 4.273], [6.027, 6.581, 3.943], [12.241, 0.349, 10.358], [5.395, 10.397, 8.221], [1.212, 0.514, 3.457], [4.974, 14.245, 7.749], [9.154, 3.962, 1.838], [1.763, 8.574, 10.809], [1.073, 2.69, 0.122], [9.312, 5.715, 5.044], [14.444, 14.628, 14.283], [1.88, 5.365, 14.749], [8.388, 1.826, 9.892], [8.221, 13.363, 10.309], [12.989, 8.167, 5.035], [1.983, 4.595, 4.188]]}}, "structure_relaxed_by_dft": {"cubic_cell_side_angstrom": 15.036, "positions_angstrom": {"As": [[11.275, 4.225, 11.692], [3.644, 3.713, 6.206], [7.005, 10.329, 12.258], [11.643, 2.233, 4.189], [7.105, 7.64, 14.381], [1.922, 12.699, 13.18], [11.34, 14.511, 6.365], [6.628, 7.063, 10.956], [3.844, 3.696, 12.501], [13.933, 14.104, 8.528], [8.381, 7.408, 8.029], [1.715, 11.616, 8.566], [4.411, 1.116, 14.84], [3.824, 8.357, 13.585], [5.382, 6.471, 13.094], [8.725, 4.237, 9.289], [5.666, 3.123, 14.114], [5.789, 9.744, 14.39], [8.035, 1.098, 13.772], [9.335, 8.294, 5.904], [9.914, 0.462, 4.598], [7.326, 4.694, 11.256], [3.855, 9.045, 11.262], [6.083, 8.142, 7.335], [6.01, 14.569, 13.746], [7.014, 8.831, 5.093], [2.556, 1.714, 13.219], [8.42, 8.23, 12.223], [13.123, 1.199, 5.945]], "In": [[3.344, 7.167, 3.894], [5.901, 12.256, 6.199], [11.862, 4.794, 0.984], [3.202, 2.553, 2.392], [7.745, 6.398, 1.686], [14.428, 7.596, 2.55], [1.219, 13.807, 1.463], [8.943, 11.498, 13.723], [10.571, 14.643, 1.439], [10.812, 0.884, 8.632], [1.877, 10.946, 4.291], [0.048, 8.392, 6.761], [6.753, 1.484, 7.686], [3.518, 14.969, 5.183], [2.388, 3.074, 9.43], [12.507, 6.033, 5.431], [8.344, 11.368, 8.454], [11.233, 12.476, 10.745], [14.554, 5.752, 10.183]], "Te": [[12.679, 1.361, 1.92], [2.76, 8.924, 6.132], [3.071, 5.517, 8.139], [4.335, 12.36, 3.877], [0.213, 10.72, 13.232], [10.863, 12.16, 2.703], [8.302, 10.771, 1.422], [0.921, 12.827, 6.419], [9.693, 8.452, 2.329], [5.043, 4.701, 1.061], [6.404, 4.336, 8.044], [0.898, 13.532, 10.109], [12.082, 6.674, 11.112], [8.636, 12.098, 5.773], [1.984, 8.694, 1.966], [13.846, 4.82, 3.107], [0.258, 3.263, 11.181], [11.355, 10.354, 12.594], [14.731, 5.651, 7.245], [9.631, 9.128, 9.549], [4.447, 1.698, 10.856], [9.192, 4.809, 13.144], [6.605, 13.608, 1.092], [12.556, 7.623, 0.33], [8.005, 1.186, 1.401], [14.743, 11.603, 2.513], [3.649, 11.659, 11.458], [13.04, 12.955, 4.355], [13.218, 12.501, 14.043], [10.0, 14.248, 13.672], [3.399, 12.428, 0.304], [12.498, 3.205, 13.783], [1.809, 1.936, 6.897], [8.512, 2.337, 5.711], [14.676, 6.665, 13.671], [12.317, 3.037, 7.668], [14.609, 9.852, 9.233], [12.566, 11.795, 8.237], [5.335, 1.741, 4.006], [6.128, 6.494, 4.162], [12.58, 14.998, 10.739], [5.603, 10.473, 8.449], [1.224, 0.57, 3.562], [4.874, 14.423, 7.79], [9.309, 4.028, 1.998], [1.689, 7.849, 10.127], [1.155, 2.923, 0.329], [9.737, 5.838, 5.15], [14.776, 14.837, 14.348], [1.83, 5.635, 15.004], [8.493, 1.639, 10.022], [8.541, 13.293, 10.404], [13.116, 8.873, 4.776], [2.109, 4.659, 4.258]]}}, "run_times": ["melt and quench on a learned NEP in LAMMPS, and an anneal on PET-MAD-S 1.6, 6 runs (98 to 102 atoms): 932 to 1,314 s each on 4 vCPUs (AMD EPYC).", "r²SCAN+rVV10 relaxation in VASP, 6 runs (98 to 102 atoms): 982 to 2,894 s each on 16 vCPUs (AMD EPYC, Intel Xeon).", "r²SCAN response to a field in VASP, 4 runs (98 to 102 atoms): 1,472 to 3,027 s each on 16 vCPUs (AMD EPYC, Intel Xeon).", "r²SCAN+rVV10 force constants in VASP, 4 runs (98 to 102 atoms): 721 to 1,055 s each on 16 vCPUs (AMD EPYC, Intel Xeon).", "r²SCAN+rVV10 elastic constants in VASP, with no result: 1,414 s on 16 vCPUs (AMD EPYC).", "HSE06 levels in VASP, 4 runs (98 to 102 atoms): 153 to 259 s each on 16 vCPUs (AMD EPYC, Intel Xeon).", "r²SCAN optical spectrum in VASP, 4 runs (98 to 102 atoms): 486 to 847 s each on 16 vCPUs (AMD EPYC).", "r²SCAN+rVV10 elastic constants in VASP, 5 runs (98 to 102 atoms): 887 to 1,939 s each on 16 vCPUs (AMD EPYC)."]}